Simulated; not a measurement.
{"formula": "CoScTe", "space_group": "F-43m", "property": "band gap", "method": {"name": "HSE06, without phonons or spin–orbit coupling, but for the values that name the coupling", "program": "dft", "known_error": "In our tests on eight compounds of Cr, Fe, Co or Ni without moments, HSE06's gap was always wider than the measured one, by 0.5 to 2.3 eV, about as much as it lay above plain r²SCAN's."}, "notes": ["HSE06's band edges were sought on its k-mesh, at points where the ground state's bands lie at or near their edges, and where its own levels pointed to a narrower gap. So a place that symmetry doesn't fix is usually taken from those bands, and is only rough.", "The change that spin–orbit coupling makes to the gap is from HSE06 made self-consistent with it.", "Coordinates of k are in the reciprocal axes of the conventional cell.", "The remaining notes are on the crystal's structure and ground state.", "r²SCAN puts the magnetic metals Cr, Fe and Co too low in energy beside many of their compounds, so this crystal's energy above the hull may be too high."], "values": {"band_gap_eV": 1.29, "gap_type": "indirect", "valence_top_at": "Γ", "conduction_bottom_at": "near k = (0.57, 0, 0)", "least_direct_gap_eV": 1.71, "least_direct_gap_at": "near k = (0.12, 0.05, 0)", "band_gap_with_spin_orbit_eV": 1.25, "least_direct_gap_with_spin_orbit_eV": 1.58}, "structure": {"cell": {"a": 6.019}, "sites": [["Co", "4a", 0, 0, 0], ["Sc", "4c", 0.25, 0.25, 0.25], ["Te", "4d", 0.75, 0.75, 0.75]], "relaxed_in": "r²SCAN", "starting_structure": "a calculated one from the Materials Project"}, "ground_state": {"method": "r²SCAN", "program": "dft", "energy_above_hull_meV_per_atom": 148, "band_gap_eV": 1.05, "band_gap_with_spin_orbit_eV": 1.02, "magnetic_order": "none"}, "run_times": {"this_property": ["HSE06 single point with band energies, 3 runs (3 atoms): from 7 s (4×4×4 k-mesh, bands at 2 k-points) to 10 s (7×7×7 k-mesh, bands at 1 k-point) on 16 vCPUs, summing to 26 s.", "HSE06+SOC single point with band energies (3 atoms, 4×4×4 k-mesh, bands at 2 k-points): 32 s on 16 vCPUs (AMD EPYC).", "Together these used 15 vCPU-minutes."]}}